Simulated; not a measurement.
{"formula": "Rb3LiCr2O8", "space_group": "P-3m1", "property": "band gap", "method": {"name": "HSE06, without phonons or spin–orbit coupling, but for the values that name the coupling", "program": "dft", "known_error": "We have no test on chromates, and in our tests on 35 oxides of other early transition metals with wide gaps, HSE06 lay 1.0 eV above the measured edge of absorption on average."}, "notes": ["The chromate ion also absorbs light below this gap, by an excitation within the ion, so the gap is no edge of absorption."], "values": {"band_gap_eV": 4.47, "gap_type": "direct", "valence_top_at": "M", "conduction_bottom_at": "M", "least_direct_gap_eV": 4.47, "band_gap_with_spin_orbit_eV": 4.47}, "structure": {"cell": {"a": 5.836, "c": 7.677}, "sites": [["Rb", "1a", 0, 0, 0], ["Rb", "2d", "1/3", "2/3", 0.3271], ["Li", "1b", 0, 0, 0.5], ["Cr", "2d", "1/3", "2/3", 0.7541], ["O", "2d", "1/3", "2/3", 0.9654], ["O", "6i", 0.18, 0.82, 0.6799]], "relaxed_in": "r²SCAN", "starting_structure": "a calculated one from the Alexandria database"}, "ground_state": {"method": "r²SCAN", "program": "dft", "energy_above_hull_meV_per_atom": 24, "band_gap_eV": 3.3, "magnetic_order": "none"}, "notes_on_the_results": {"notes": ["Spin–orbit coupling doesn't change the gap in r²SCAN on this structure, and so is taken not to change HSE06's."]}, "run_times": {"this_property": ["HSE06 single point with band energies (14 atoms, 36 k-points, bands at 3 k-points): 16 s on 16 vCPUs (Intel Xeon).", "r²SCAN+SOC single point with band energies (14 atoms, 48 k-points, with a search for the band edges over many further k-points): 10 s on 16 vCPUs (Intel Xeon).", "Together these used 6.9 vCPU-minutes.", "Of these, the runs added for a study of the band edges with spin–orbit coupling (methods run: r²SCAN+SOC) used 2.7 vCPU-minutes.", "A calculation may also rest on runs that weren't added for it."]}}